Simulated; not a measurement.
{"fragment": "RuCl4", "formula": "RuCl4", "covered_by": "Al*, 16 in the cell, or 14.9 a nm²", "face": "RuAl(100)", "about": "Part of a network of reactions for the thermal atomic layer deposition of RuAl on itself. The slab was cut from the crystal at rev-vdW-DF2's lattice (a = 2.993 Å), and is 8.8 Å thick, with its lowest 57% of atoms held and Al outermost. In rev-vdW-DF2 it had the lowest surface energy of 8 endings of 5 low-index faces that aren't polar, each in its smallest cell, at chemical potentials midway between those of the film's equilibria with its two neighbouring solids. In rev-vdW-DF2's tests of this slab with Cl, CO and an adatom, a finer k-mesh than the energies' moved an energy of adsorption by up to 0.02 eV (0.9%), a wider cell (where the site was the same) by 0.02 eV (0.9%), and more held layers by 0.02 eV (1.2%), where the percentages are of those energies' mean size.", "method": "Plane-wave PAW DFT in our DFT code. rev-vdW-DF2 made the structures and vibrations, from starts that learned potentials proposed, and r²SCAN+rVV10, optB88-vdW and RPBE are single points on those structures. optB88-vdW is close kin to rev-vdW-DF2, so their agreement shows little. RPBE has no dispersion, so it binds large fragments too weakly, to the slab and to each other. A star marks what is adsorbed. Energies are electronic, with no zero-point energy unless they say so. PET-MAD ran with D3 dispersion. The slab is Al48Ru36, with its lowest 48 atoms held, in a cell of 1.07 nm² by 27.5 Å, with a dipole correction. Its k-mesh is 2×2 shifted for structures and 3×3 for energies, which are extrapolated from a Gaussian smearing of 0.2 eV. Each energy had a search for lower electronic states. rev-vdW-DF2's also tested for a magnet, and the other methods have spin only where it found one. In a bond or a structure the slab's atoms are marked (s) and the layer's (l), and z is from the slab's highest atom under the layer alone. Atoms count as bonded within 1.22 times the sum of their covalent radii plus 0.1 Å, and hollows of different stacking aren't told apart. Wavenumbers are with the slab held still, so by the reduced mass the stretch of a bond to one of its atoms is too low, by up to about half where that atom is much the lighter. The layer is held still too, so the stretch of a heavy atom's bond to one of its light atoms can be several times too low. The layer serves as the surface. Its atoms stay near their places in the lowest arrangement found in which all touch the slab, and none of the slab's moves by over about 1.8 Å. Each energy is taken against that layer alone. Whatever the equation names is added to the whole layer. Whether such a layer would form, or last at a process's temperature, isn't tested here.", "the_layer_alone_in_rev-vdW-DF2": {"copies_by_their_bonds": {"Al to 4 Al and 1 Ru": 8, "Al to 4 Al": 4, "no bond to the slab": 4}, "contacts_of_bonding_length_between_copies": {"Al–Al": 40}}, "known_errors": ["Against 9 binding energies of H, O and small molecules on Ru, Rh and Ir, derived from measurements, the mean absolute error was 0.33 eV (29% of the mean size) in rev-vdW-DF2, 0.49 (43%) in r²SCAN+rVV10, 0.33 (29%) in optB88-vdW and 0.29 (25%) in RPBE. In rev-vdW-DF2, all of them were too strong. RPBE's error is mostly that of NH₃ and two alkanes, which it binds too weakly or not at all. In rev-vdW-DF2, 7 differences between them of over 0.2 eV (0.61 on average) were 25% off, and 100% had the right sign. So rev-vdW-DF2 missed our pass mark (0.2 eV and 25%, with differences under 50% off and 85% right in sign). Trends between faces are barely tested. No measured case had a halogen, a precursor or a large ligand, or was on Mo or a compound.", "In all 26 whole reactions that were checked against tabulated enthalpies (of metal halides, carbonyls and RuO₄), all four methods put the way from the gaseous precursor to the film too far uphill, by a mean 1.6 to 1.9 eV a molecule (47% to 57% of the mean size). Their spread doesn't show this error, and how it's shared among the steps is unknown.", "That check is of clean faces. Among spectators only two values were checked, water's binding among O on Ru and CO's barrier to burning among O on Rh (with 0.44 of a layer, against the measured 0.5), and the mean absolute error was 0.18 eV (20% of the mean size) in rev-vdW-DF2, 0.33 (37%) in r²SCAN+rVV10, 0.18 (21%) in optB88-vdW and 0.27 (30%) in RPBE. These are too few for a pass.", "A lower arrangement may exist. A fragment that is no step's reactant has seldom had such a start.", "Of 161 random states and tops on covered faces, a search twice as long from another seed found one lower by over 0.1 eV for 29 (18%), by 1.12 eV at most, and only a higher one for 25. It found one for 1 of the 2 that had none.", "In 14 random cases with no spin in the narrower cells, VASP's r²SCAN+rVV10 gave the saddles' heights over their two ends within 0.008 eV of this program's on average (1.0% of their mean size), and 0.04 eV at worst."], "search": "The learned potential PET-MAD relaxed 112 starts, and then 96 changes to the lowest. The starts brought the free molecule down onto the layer, and as that could bond its centre to the surface, 72 more were docked. Another learned potential relaxed the lowest again, with more starts. DFT relaxed 5 of the proposed structures.", "reaction": "RuCl4(g) → RuCl4*", "its_energy_eV": {"covered": {"rev-vdW-DF2": -5.81, "r²SCAN+rVV10": -6.27, "optB88-vdW": -5.86, "RPBE": -4.36, "range": "1.91 eV, 34% of their mean size (0.46 eV without RPBE)", "signs": "agree"}, "clean": {"rev-vdW-DF2": -6.84, "r²SCAN+rVV10": -7.04, "optB88-vdW": -6.94, "RPBE": -5.5}}, "rise_from_the_clean_face_eV": {"rev-vdW-DF2": 1.03, "r²SCAN+rVV10": 0.77, "optB88-vdW": 1.08, "RPBE": 1.14, "range": "0.37 eV, 37% of their mean size (0.31 eV without RPBE)", "signs": "agree"}, "in_rev-vdW-DF2": {"bonded": "Ru to 3 Al; Cl to 1 Al (×4)", "bonded_on_the_clean_face": "Ru to 4 Al; Cl to 1 Al (×4)", "bonds_to_the_slab_Å": {"Ru1–Al(l)": [2.52, 2.61, 2.9], "Cl2–Al(l)": [2.24], "Cl3–Al(l)": [2.26], "Cl4–Al(l)": [2.41], "Cl5–Al(l)": [2.36]}, "own_bonds_Å": {"Ru1–Cl2": 2.43, "Ru1–Cl3": 2.42, "Ru1–Cl4": 2.45, "Ru1–Cl5": 2.41}, "bader_charge_e": -2.99, "bader_charges_e": {"Ru1": -0.24, "Cl2": -0.7, "Cl3": -0.68, "Cl4": -0.69, "Cl5": -0.69}, "work_function_eV": {"the_layer_alone": 4.3, "with_it": 4.73}, "structure_Å": "Ru1 0.00 0.00 4.29; Cl2 -2.02 -0.94 5.25; Cl3 -0.72 2.03 5.40; Cl4 2.31 0.79 4.21; Cl5 1.05 -2.17 4.13; Al(l) -0.27 -0.12 1.79; Al(l) -2.59 -0.59 3.12; Al(l) -0.89 2.17 3.15; Al(l) 3.36 0.69 2.04; Al(l) 1.85 -1.89 1.93"}, "notes": ["Each method takes the free molecule at its own lowest spin, with 0 unpaired electrons in rev-vdW-DF2, but 4 in r²SCAN+rVV10. On the surface they all began from rev-vdW-DF2's spin, so one that favours another may bind it too weakly, by up to several tenths of an eV."], "doubts": ["Some of these results are doubtful; see the notes after them."], "notes_on_the_results": {"doubts": ["In rev-vdW-DF2 2 of 5 starts of RuCl4* didn't stay as they were. The lowest of those became RuCl2* + 2 Cl*, 2.76 eV below the given state, which may be short-lived.", "The layer itself may not last. In rev-vdW-DF2 a structure of it in which a copy rose out of contact with the slab lay 0.46 eV lower, and was set aside."]}, "run_times": ["a search for a fragment's layers with the learned potential PET-MAD (108 atoms): 731 s on 16 vCPUs (AMD EPYC).", "anneals by molecular dynamics, and relaxations with a learned potential, and not DFT (100 atoms): 118 s on one shared H100.", "relaxations with a learned potential, and not DFT, 2 runs (100 to 105 atoms): 1 to 12 s each on one shared H100.", "rev-vdW-DF2 relaxation of a slab in our DFT code, 10 runs (100 to 105 atoms): 37 to 462 s each on 16 vCPUs (AMD EPYC, Intel Xeon).", "rev-vdW-DF2 single point on a slab in our DFT code, with a search for lower electronic states, 4 runs (100 to 105 atoms): 85 to 340 s each on 16 vCPUs (AMD EPYC, Intel Xeon).", "a search for a fragment's poses with the learned potential PET-MAD (105 atoms): 1,498 s on 16 vCPUs (Intel Xeon).", "r²SCAN+rVV10 single point on a slab in our DFT code, with a search for lower electronic states, 2 runs (100 to 105 atoms): 182 to 301 s each on 16 vCPUs (Intel Xeon).", "optB88-vdW single point on a slab in our DFT code, with a search for lower electronic states, 2 runs (100 to 105 atoms): 37 to 38 s each on 16 vCPUs (AMD EPYC).", "RPBE single point on a slab in our DFT code, with a search for lower electronic states, 2 runs (100 to 105 atoms): 58 to 67 s each on 16 vCPUs (AMD EPYC, Intel Xeon).", "rev-vdW-DF2 force constants of an adsorbate by finite differences in our DFT code (105 atoms): 311 s on 16 vCPUs (AMD EPYC)."]}